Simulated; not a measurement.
{"material": "amorphous Ti₀.₉Sc₀.₁O₁.₉₅ on monolayer WSe₂", "family": "amorphous insulators on monolayer channels", "design": {"channel": "WSe2", "host": "Ti", "guest": "Sc", "share": 0.1, "nitrogen": 0}, "what": "one periodic stack of amorphous Ti₀.₉Sc₀.₁O₁.₉₅ and monolayer WSe₂, with two interfaces", "formula": "Sc4Ti38W12H8O86Se24", "method": "A stack is periodic, with one perfect trigonal prismatic sheet of 12 formula units between the two faces of a film of the insulator. The film was melted and quenched alone by the learned potential PET-MAD, with every mass set to 25 u, and four hydrogens on each face, which extra anions balance (two H₂O in an oxide). Restraints kept it within 21 Å, the anions apart, and each hydrogen on an anion near its face. That potential, with D3's dispersion, laid the sheet on the film and set the stack's height. Then r²SCAN+rVV10 relaxed its atoms for up to about eight steps at Γ, and r²SCAN at one other k-point lined up the sheet and the film's middle by the potentials at their atoms. The insulator's edges are medians over 6 cells of the glass alone, which PET-MAD quenched and r²SCAN relaxed. They are from PBE0 with 1/ε∞ of exact exchange, in one snapshot of PET-MAD's zero-point and 300 K vibrations. The sheet is cut from the 2H crystal, as r²SCAN+rVV10 relaxes that. Its edges are the free sheet's in HSE06, each moved as spin–orbit coupling moves r²SCAN's. The code is our DFT code, but for the crystal, the spin–orbit shifts and the glass's ε∞, which are VASP's.", "check_against_measurements": {"summary": "This method failed its check, against 20 barriers for holes by photoemission on MoS₂ and WS₂ of one or more layers. A change of insulator was 1.31 eV off (root mean square), where 0.5 was allowed and predicting no change gives 1.28. The values were 1.0 eV off, and the worst, one each of TiO₂ and ZnO, 2.5 eV. Three changes of channel on silica were 0.95 eV off, against 0.57. Six conduction edges by internal photoemission were from 0.4 eV too low to 1.4 eV too high. These figures are from before hydrogen was tethered to the anions in the melt. The channel's gap, which the barrier for electrons subtracts, is unchecked, as are the density, the permittivity and the bonds.", "properties": {}}, "caveats": ["The barriers rest on the dipoles of the film's faces, which the potential and the assumed amount of hydrogen set, and the standard errors leave that out. The potential feels no long-range field, and nothing keeps a film unpolarised. So a stack's barriers are for the film's middle, between faces whose own can differ by 2 eV. An insulator that is grown on a sheet may meet it quite differently, and its screening of the sheet's gap isn't included.", "A stack has a gap if r²SCAN gives it over 0.3 eV at its one k-point. The others are averaged in, and the mean is unsound if they are the majority.", "By our own rule, a cell is partly crystallised if its cations' strongest Bragg peak is over half a perfect crystal's. Glassy ones have 0.15 to 0.4 of it, and some lie between.", "The hybrid's gaps of these glasses can miss those of real films by about 2 eV either way. Silica's is 9.9 eV against a measured 8.9 (Afanas'ev and Stesmans, 2000).", "The quick quench leaves defects in some films, such as molecules of water, or silicon with under four anions."], "this_stack": {"electron_barrier_ev": -0.221, "hole_barrier_ev": 3.223, "r2scan_gap_at_one_k_point_ev": 1.216}, "mean_of_all_stacks": {"electron_barrier_ev": -0.298, "hole_barrier_ev": 3.301, "percent_with_a_gap": 100.0}, "partly_crystallised": false, "strongest_bragg_peak_of_the_cations": 0.267, "closest_pair_across_without_hydrogen": {"atoms": "Se–O", "angstrom": 3.02}, "hydrogens_on_no_anion": 0, "quench_ps": 13.8, "structure_from_learned_potential": {"lattice_angstrom": [[11.424, 0.0, 0.0], [-5.712, 9.894, 0.0], [0.0, 0.0, 26.199]], "sites_fractional": [["W", 0.1539, 0.664, 0.0456], ["Se", 0.8201, 0.33, 0.9824], ["Se", 0.8198, 0.3306, 0.1099], ["W", 0.3207, 0.9976, 0.0459], ["Se", 0.9871, 0.6633, 0.982], ["Se", 0.9877, 0.6637, 0.1089], ["W", 0.1539, 0.1641, 0.0456], ["Se", 0.8203, 0.8306, 0.9827], ["Se", 0.8214, 0.831, 0.1095], ["W", 0.3207, 0.4972, 0.046], ["Se", 0.9865, 0.163, 0.9824], ["Se", 0.9878, 0.1638, 0.1097], ["W", 0.4877, 0.8309, 0.0462], ["Se", 0.1521, 0.4942, 0.9834], ["Se", 0.1527, 0.4973, 0.1085], ["W", 0.4874, 0.3309, 0.0462], ["Se", 0.154, 0.9972, 0.9822], ["Se", 0.1543, 0.9983, 0.1087], ["W", 0.6536, 0.6638, 0.0463], ["Se", 0.3209, 0.331, 0.9824], ["Se", 0.3199, 0.3307, 0.1094], ["W", 0.8205, 0.9975, 0.0462], ["Se", 0.4871, 0.664, 0.9827], ["Se", 0.4865, 0.6639, 0.1097], ["W", 0.6537, 0.164, 0.0462], ["Se", 0.3216, 0.8312, 0.9826], ["Se", 0.3201, 0.8302, 0.1093], ["W", 0.8196, 0.4966, 0.046], ["Se", 0.4875, 0.1643, 0.9825], ["Se", 0.4869, 0.164, 0.1097], ["W", 0.9876, 0.8308, 0.0457], ["Se", 0.6537, 0.4977, 0.9826], ["Se", 0.6537, 0.4973, 0.1098], ["W", 0.985, 0.3286, 0.0463], ["Se", 0.6541, 0.9973, 0.9826], ["Se", 0.6538, 0.9974, 0.1098], ["Ti", 0.8073, 0.5381, 0.6626], ["O", 0.2114, 0.1631, 0.8665], ["O", 0.3749, 0.8902, 0.4293], ["Ti", 0.2791, 0.3887, 0.3559], ["O", 0.1956, 0.9141, 0.5701], ["Ti", 0.0297, 0.2455, 0.7049], ["O", 0.2955, 0.5579, 0.3372], ["O", 0.0518, 0.0274, 0.5713], ["O", 0.321, 0.5247, 0.6691], ["O", 0.5407, 0.601, 0.5282], ["Ti", 0.6733, 0.7131, 0.7208], ["O", 0.7538, 0.1055, 0.3366], ["O", 0.2467, 0.9782, 0.3864], ["Ti", 0.7327, 0.2459, 0.3636], ["Ti", 0.7852, 0.6216, 0.4389], ["O", 0.6794, 0.6063, 0.6636], ["O", 0.0401, 0.3028, 0.4876], ["O", 0.962, 0.1505, 0.7657], ["O", 0.427, 0.0712, 0.6878], ["Ti", 0.5132, 0.8285, 0.7816], ["O", 0.2442, 0.358, 0.7962], ["Ti", 0.7909, 0.9769, 0.6327], ["O", 0.7337, 0.5938, 0.3686], ["Ti", 0.7134, 0.9409, 0.3609], ["O", 0.2187, 0.4768, 0.2178], ["Ti", 0.4581, 0.5179, 0.464], ["Ti", 0.286, 0.373, 0.6324], ["Ti", 0.2226, 0.05, 0.5201], ["Ti", 0.0928, 0.1968, 0.8303], ["O", 0.2707, 0.6233, 0.8857], ["O", 0.0995, 0.4219, 0.7387], ["Ti", 0.1234, 0.4857, 0.4898], ["O", 0.3171, 0.3671, 0.4256], ["O", 0.7993, 0.8259, 0.5946], ["Ti", 0.3191, 0.0043, 0.63], ["O", 0.6972, 0.7778, 0.3151], ["Ti", 0.4192, 0.0854, 0.4198], ["Ti", 0.0133, 0.8467, 0.596], ["O", 0.0379, 0.9269, 0.32], ["O", 0.5135, 0.5613, 0.7432], ["O", 0.1296, 0.5927, 0.437], ["O", 0.6559, 0.3378, 0.6517], ["O", 0.1045, 0.0969, 0.4027], ["Ti", 0.8537, 0.7624, 0.3384], ["O", 0.4219, 0.2301, 0.3805], ["Ti", 0.6471, 0.6579, 0.5959], ["O", 0.1473, 0.9548, 0.6587], ["O", 0.4341, 0.6838, 0.2624], ["O", 0.2653, 0.6296, 0.5844], ["Ti", 0.5007, 0.6729, 0.3206], ["Ti", 0.2322, 0.5911, 0.2689], ["O", 0.1876, 0.7196, 0.2502], ["Ti", 0.5214, 0.9839, 0.6911], ["Sc", 0.1715, 0.49, 0.8307], ["Ti", 0.1913, 0.0698, 0.3423], ["Ti", 0.8873, 0.9594, 0.7787], ["O", 0.4889, 0.6561, 0.4262], ["O", 0.4056, 0.1551, 0.5893], ["O", 0.144, 0.3313, 0.5886], ["O", 0.5148, 0.7086, 0.608], ["O", 0.6767, 0.0635, 0.6486], ["O", 0.058, 0.3056, 0.8645], ["O", 0.1311, 0.704, 0.3502], ["O", 0.3883, 0.8835, 0.6298], ["O", 0.9533, 0.3096, 0.6576], ["Sc", 0.1558, 0.7917, 0.4194], ["Ti", 0.4218, 0.6717, 0.5453], ["O", 0.861, 0.1233, 0.5777], ["Ti", 0.8528, 0.5164, 0.5448], ["O", 0.9315, 0.062, 0.6712], ["Ti", 0.9444, 0.9186, 0.4449], ["O", 0.0636, 0.9894, 0.7563], ["O", 0.4743, 0.4846, 0.3361], ["Ti", 0.3357, 0.7048, 0.6512], ["Ti", 0.0695, 0.4903, 0.3672], ["Ti", 0.4982, 0.8321, 0.4351], ["O", 0.9224, 0.6945, 0.2917], ["O", 0.0714, 0.8589, 0.2172], ["O", 0.2053, 0.2057, 0.5062], ["O", 0.3788, 0.1085, 0.4835], ["O", 0.8515, 0.7804, 0.7415], ["O", 0.4353, 0.7921, 0.7098], ["O", 0.7007, 0.5254, 0.5761], ["O", 0.6042, 0.1616, 0.4113], ["O", 0.8764, 0.5141, 0.7202], ["O", 0.5212, 0.8251, 0.356], ["O", 0.4814, 0.8152, 0.5068], ["Ti", 0.566, 0.3294, 0.5945], ["Ti", 0.0509, 0.5588, 0.7393], ["O", 0.4705, 0.8394, 0.8458], ["O", 0.3006, 0.5258, 0.4996], ["O", 0.9544, 0.7595, 0.4054], ["O", 0.5872, 0.4726, 0.4402], ["O", 0.8552, 0.9132, 0.3834], ["O", 0.2253, 0.2404, 0.3179], ["O", 0.1066, 0.9234, 0.4759], ["Sc", 0.779, 0.2513, 0.6163], ["O", 0.4454, 0.4011, 0.6079], ["O", 0.9427, 0.7293, 0.6546], ["O", 0.2707, 0.9905, 0.2903], ["O", 0.6587, 0.3388, 0.3336], ["O", 0.9526, 0.7037, 0.5549], ["O", 0.9575, 0.0614, 0.4815], ["Ti", 0.02, 0.1593, 0.5465], ["O", 0.6712, 0.9558, 0.4278], ["O", 0.5714, 0.9998, 0.7582], ["O", 0.8384, 0.5235, 0.4761], ["O", 0.1133, 0.3528, 0.3893], ["Ti", 0.1122, 0.7918, 0.2933], ["O", 0.0157, 0.4917, 0.5396], ["O", 0.6828, 0.8431, 0.68], ["O", 0.0578, 0.5668, 0.8059], ["O", 0.2008, 0.2725, 0.6897], ["Sc", 0.0799, 0.4829, 0.6133], ["O", 0.3375, 0.6229, 0.7818], ["O", 0.121, 0.769, 0.7461], ["O", 0.8976, 0.4826, 0.6175], ["O", 0.681, 0.8344, 0.78], ["O", 0.1586, 0.6272, 0.6724], ["Ti", 0.1295, 0.2308, 0.4454], ["O", 0.9401, 0.0042, 0.8405], ["O", 0.8948, 0.3894, 0.384], ["O", 0.7018, 0.3115, 0.5571], ["O", 0.0657, 0.4735, 0.2995], ["Ti", 0.3313, 0.4875, 0.7452], ["Ti", 0.0374, 0.8582, 0.7147], ["Ti", 0.5628, 0.4026, 0.3682], ["O", 0.7993, 0.7652, 0.4731], ["H", 0.2821, 0.0209, 0.2554], ["H", 0.3051, 0.5021, 0.2027], ["H", 0.9806, 0.8421, 0.2225], ["H", 0.0624, 0.7891, 0.1938], ["H", 0.1393, 0.7875, 0.7821], ["H", 0.306, 0.2223, 0.8599], ["H", 0.3978, 0.7564, 0.8634], ["H", 0.2233, 0.6641, 0.901]]}, "structure_after_r2scan": {"lattice_angstrom": [[11.424, 0.0, 0.0], [-5.712, 9.894, 0.0], [0.0, 0.0, 26.199]], "sites_fractional": [["W", 0.0986, 0.6674, 0.0458], ["Se", 0.7652, 0.3343, 0.9822], ["Se", 0.7652, 0.3337, 0.1099], ["W", 0.2653, 0.002, 0.0455], ["Se", 0.9319, 0.6676, 0.9823], ["Se", 0.9327, 0.6679, 0.1097], ["W", 0.0985, 0.1682, 0.0451], ["Se", 0.7655, 0.8343, 0.9824], ["Se", 0.7669, 0.8354, 0.1102], ["W", 0.266, 0.5019, 0.046], ["Se", 0.931, 0.1671, 0.9817], ["Se", 0.933, 0.168, 0.1097], ["W", 0.4334, 0.8345, 0.0462], ["Se", 0.0975, 0.4995, 0.9827], ["Se", 0.098, 0.501, 0.1095], ["W", 0.4328, 0.3346, 0.0459], ["Se", 0.0981, 0.0009, 0.9815], ["Se", 0.0993, 0.0034, 0.109], ["W", 0.6002, 0.6679, 0.0468], ["Se", 0.2666, 0.3359, 0.9819], ["Se", 0.2655, 0.334, 0.1091], ["W", 0.7659, 0.0013, 0.0461], ["Se", 0.4351, 0.6682, 0.983], ["Se", 0.4326, 0.6678, 0.1102], ["W", 0.5988, 0.1675, 0.046], ["Se", 0.2664, 0.835, 0.9825], ["Se", 0.2657, 0.835, 0.1092], ["W", 0.7657, 0.5006, 0.0462], ["Se", 0.4326, 0.1682, 0.9819], ["Se", 0.4318, 0.1675, 0.1096], ["W", 0.9327, 0.8351, 0.0459], ["Se", 0.5998, 0.5019, 0.9825], ["Se", 0.5989, 0.5001, 0.1102], ["W", 0.9313, 0.3335, 0.046], ["Se", 0.5992, 0.0009, 0.9822], ["Se", 0.5994, 0.0015, 0.1099], ["Ti", 0.8235, 0.5366, 0.6638], ["O", 0.2341, 0.1738, 0.8648], ["O", 0.3903, 0.8886, 0.4274], ["Ti", 0.293, 0.3863, 0.3557], ["O", 0.2134, 0.9165, 0.5694], ["Ti", 0.0441, 0.2381, 0.7016], ["O", 0.3097, 0.5548, 0.3371], ["O", 0.0651, 0.0242, 0.5708], ["O", 0.3302, 0.5221, 0.6671], ["O", 0.5526, 0.5949, 0.528], ["Ti", 0.6902, 0.7165, 0.7229], ["O", 0.7654, 0.1026, 0.3364], ["O", 0.2587, 0.9759, 0.388], ["Ti", 0.7483, 0.2443, 0.3644], ["Ti", 0.7997, 0.6192, 0.4384], ["O", 0.6891, 0.6007, 0.6674], ["O", 0.0541, 0.2988, 0.4883], ["O", 0.9849, 0.1555, 0.7649], ["O", 0.4399, 0.0657, 0.6887], ["Ti", 0.5307, 0.8202, 0.7791], ["O", 0.2557, 0.3734, 0.7969], ["Ti", 0.8022, 0.9711, 0.6317], ["O", 0.7479, 0.5904, 0.368], ["Ti", 0.7251, 0.9369, 0.3597], ["O", 0.2215, 0.4739, 0.2152], ["Ti", 0.4722, 0.5136, 0.4638], ["Ti", 0.3019, 0.372, 0.6317], ["Ti", 0.2326, 0.0454, 0.5191], ["Ti", 0.1123, 0.2047, 0.8318], ["O", 0.2792, 0.6482, 0.8872], ["O", 0.1168, 0.4206, 0.7279], ["Ti", 0.1365, 0.4828, 0.4913], ["O", 0.3332, 0.363, 0.4251], ["O", 0.8102, 0.819, 0.5953], ["Ti", 0.3357, 0.0038, 0.6298], ["O", 0.709, 0.7731, 0.3144], ["Ti", 0.4338, 0.0825, 0.4197], ["Ti", 0.0293, 0.846, 0.5969], ["O", 0.0534, 0.9237, 0.3205], ["O", 0.5187, 0.5984, 0.748], ["O", 0.145, 0.5912, 0.4386], ["O", 0.6711, 0.3372, 0.6525], ["O", 0.1178, 0.0935, 0.4029], ["Ti", 0.8675, 0.7597, 0.3374], ["O", 0.4358, 0.2251, 0.3794], ["Ti", 0.6569, 0.6514, 0.5997], ["O", 0.1622, 0.9449, 0.6584], ["O", 0.4459, 0.6761, 0.2614], ["O", 0.2764, 0.6236, 0.5822], ["Ti", 0.5135, 0.6678, 0.3198], ["Ti", 0.2464, 0.587, 0.2674], ["O", 0.2048, 0.7178, 0.2515], ["Ti", 0.535, 0.9793, 0.6914], ["Sc", 0.1831, 0.4979, 0.8391], ["Ti", 0.2062, 0.0679, 0.3427], ["Ti", 0.9118, 0.9646, 0.7777], ["O", 0.5037, 0.6511, 0.425], ["O", 0.4242, 0.1589, 0.5916], ["O", 0.1585, 0.3282, 0.5883], ["O", 0.5264, 0.7078, 0.6071], ["O", 0.6894, 0.059, 0.6482], ["O", 0.0759, 0.3081, 0.8683], ["O", 0.142, 0.7001, 0.3512], ["O", 0.4062, 0.8852, 0.6268], ["O", 0.9605, 0.299, 0.6543], ["Sc", 0.1685, 0.7889, 0.42], ["Ti", 0.4347, 0.6665, 0.5441], ["O", 0.8731, 0.1165, 0.5769], ["Ti", 0.8684, 0.5152, 0.5459], ["O", 0.943, 0.0541, 0.6711], ["Ti", 0.9569, 0.9159, 0.4436], ["O", 0.0853, 0.9915, 0.7527], ["O", 0.4885, 0.481, 0.3359], ["Ti", 0.3505, 0.7069, 0.6478], ["Ti", 0.0846, 0.4905, 0.3676], ["Ti", 0.5107, 0.8264, 0.4334], ["O", 0.9371, 0.6924, 0.2914], ["O", 0.1002, 0.8615, 0.2176], ["O", 0.2197, 0.2045, 0.5062], ["O", 0.3906, 0.1043, 0.4831], ["O", 0.871, 0.7799, 0.7432], ["O", 0.4477, 0.7887, 0.7079], ["O", 0.7192, 0.5281, 0.5785], ["O", 0.6214, 0.1629, 0.4127], ["O", 0.9021, 0.5177, 0.7195], ["O", 0.5324, 0.8201, 0.3551], ["O", 0.4901, 0.8087, 0.5049], ["Ti", 0.583, 0.3309, 0.5954], ["Ti", 0.0744, 0.56, 0.7412], ["O", 0.4952, 0.8225, 0.8442], ["O", 0.3137, 0.5195, 0.4987], ["O", 0.9674, 0.7583, 0.4044], ["O", 0.6021, 0.4678, 0.4398], ["O", 0.8684, 0.9123, 0.3818], ["O", 0.2385, 0.2379, 0.3179], ["O", 0.1161, 0.9172, 0.4758], ["Sc", 0.7911, 0.2436, 0.6145], ["O", 0.467, 0.4096, 0.6085], ["O", 0.953, 0.7276, 0.6549], ["O", 0.2878, 0.9862, 0.2925], ["O", 0.6749, 0.3364, 0.3338], ["O", 0.9713, 0.7029, 0.556], ["O", 0.9718, 0.0581, 0.4813], ["Ti", 0.0342, 0.1575, 0.546], ["O", 0.6835, 0.9514, 0.4268], ["O", 0.5849, 0.992, 0.7582], ["O", 0.8572, 0.5269, 0.4769], ["O", 0.1288, 0.3513, 0.3907], ["Ti", 0.127, 0.7895, 0.293], ["O", 0.0263, 0.4833, 0.5412], ["O", 0.6953, 0.8377, 0.6791], ["O", 0.0492, 0.5364, 0.8066], ["O", 0.214, 0.2642, 0.6866], ["Sc", 0.0927, 0.4791, 0.6164], ["O", 0.3122, 0.6247, 0.7794], ["O", 0.1398, 0.7669, 0.7503], ["O", 0.9124, 0.482, 0.6182], ["O", 0.7098, 0.8488, 0.7781], ["O", 0.1762, 0.6357, 0.67], ["Ti", 0.1439, 0.2298, 0.445], ["O", 0.9657, 0.0095, 0.8393], ["O", 0.9102, 0.3873, 0.3858], ["O", 0.7168, 0.3141, 0.5569], ["O", 0.0797, 0.4701, 0.3006], ["Ti", 0.3279, 0.498, 0.7459], ["Ti", 0.0531, 0.8515, 0.7161], ["Ti", 0.5774, 0.3997, 0.3682], ["O", 0.8103, 0.7625, 0.4715], ["H", 0.3066, 0.0203, 0.258], ["H", 0.2998, 0.4931, 0.1949], ["H", 0.0105, 0.8489, 0.2133], ["H", 0.1105, 0.8085, 0.1909], ["H", 0.1664, 0.7924, 0.7855], ["H", 0.316, 0.2439, 0.8803], ["H", 0.4108, 0.76, 0.8649], ["H", 0.2376, 0.6875, 0.9077]]}, "definitions": "The barrier for holes is the channel's valence edge less the insulator's, and that for electrons is the insulator's conduction edge less the channel's. By our own rule, the glass's valence edge passes over one filled level for every 20 anions, which in oxides usually puts it 0.2 to 0.7 eV under the highest, and with nitrogen can put it further. Its conduction edge passes over up to as many empty levels that are spread over fewer than ten atoms.", "run_times": ["r²SCAN and HSE06 on the channel in our DFT code, 2 runs (3 to 12 atoms): 24 to 45 s each on 16 vCPUs (AMD EPYC, Intel Xeon).", "melt, quench and vibrations of the glass with PET-MAD, 6 runs (106 atoms): 1,578 to 1,669 s each on 4 vCPUs (AMD EPYC).", "r²SCAN relaxation of the glass in our DFT code, 6 runs (106 atoms): 140 to 824 s each on 16 vCPUs (AMD EPYC, Intel Xeon).", "levels of the glass in our DFT code, once with HSE06 and twice with dielectric-dependent PBE0, 6 runs (106 atoms): 296 to 1,146 s each on 16 vCPUs (AMD EPYC, Intel Xeon).", "melt and quench of the film with PET-MAD, 16 runs (136 atoms): 1,655 to 2,268 s each on 4 vCPUs (AMD EPYC).", "relaxation of the sheet on the film with PET-MAD and D3, 16 runs (172 atoms): 374 to 688 s each on 4 vCPUs (AMD EPYC, Intel Xeon).", "r²SCAN+rVV10 relaxation of the stack in our DFT code, 16 runs (172 atoms): 77 to 213 s each on 16 vCPUs (AMD EPYC, Intel Xeon)."]}